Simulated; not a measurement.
{"formula": "YThOsGa", "space_group": "Amm2", "property": "relaxed structure and formation energy", "method": {"name": "r²SCAN", "program": "our DFT code", "known_error": "On alloys and other crystals with few anions or none in our tests, it missed measured formation enthalpies by 0.05 eV per atom and volumes by 1.5% on average. Its competing phases and elements may have used any of our builds. Put on one zero, their energies agreed within 0.13 meV per atom in nine of ten, but about one magnetic run in fifty ended in another state."}, "notes": ["A learned potential took the relaxation's first steps, and DFT finished it. No distortion of lower symmetry was looked for, except any that an order of spins or orbitals brings, so the crystal may be unstable against one.", "The values with spin–orbit coupling rest on a further run, with no atom moved. All the others leave it out. In our tests on ThN and ThTe, the coupling raised the formation energy by 0.01 eV per atom in our DFT code, but by 0.06 and 0.03 in VASP.", "The hull is built from a list of measured and predicted phases of these elements, in the same method. Most of those were relaxed by a learned potential and then loosely by DFT, which in a few left the potential's cell as it was.", "In our tests the cohesive energies of 22 transition metals missed by 0.4 eV per atom on average, and a compound carries its elements' errors in proportion.", "In our tests the cohesive energies of Th to Cm missed by up to 1 eV per atom.", "The states at the Fermi level are averaged over about 0.1 eV.", "The formation energy is relative to hcp Y (ferromagnetic in r²SCAN, unlike the real metal; the moments lower that metal by about 40 meV per Y atom), fcc Th, hcp Os and α-Ga.", "Our list of phases has no other structure of this formula, so none was compared.", "Thorium has no stable isotope, so this crystal is radioactive."], "values": {"formation_energy_eV_per_atom": -0.55, "energy_above_hull_meV_per_atom": 2, "cohesive_energy_eV_per_atom": 5.8, "band_gap_eV": 0.0, "states_at_fermi_level_per_eV_per_atom": 0.72, "unenhanced_sommerfeld_coefficient_mJ_per_K2_per_mol_of_atoms": 1.69, "density_g_per_cm3": 10.31, "volume_Å3_per_atom": 23.38, "magnetic_order": "none", "formation_energy_with_spin_orbit_eV_per_atom": -0.545, "band_gap_with_spin_orbit_eV": 0.0, "states_at_fermi_level_with_spin_orbit_per_eV_per_atom": 0.71, "dimensions_of_bonding": 3, "is_polar": true, "nearest_neighbours_Å": {"Os–Ga": 2.66, "Th–Os": 2.91, "Y–Ga": 2.98}, "neighbours": {"Y": "4 Ga at 2.98 Å, 3 Os (1 at 3.10 and 2 at 3.34 Å) and 6 Th (2 at 3.70 and 4 at 3.86 Å)", "Th": "4 Os at 2.91 Å, 3 Ga (2 at 3.10 and 1 at 3.41 Å), 6 Y (2 at 3.70 and 4 at 3.86 Å) and 2 Th at 3.95 Å", "Os": "2 Ga at 2.66 Å, 4 Th at 2.91 Å and 3 Y (1 at 3.10 and 2 at 3.34 Å)", "Ga": "2 Os at 2.66 Å (96° apart), 4 Y at 2.98 Å and 3 Th (2 at 3.10 and 1 at 3.41 Å)"}, "shortest_distances_of_other_pairs_Å": {"Y–Y": 3.95, "Os–Os": 3.95, "Ga–Ga": 3.95}, "lowest_mixture_of_other_formulas": [{"formula": "YGa", "space_group": "Cmcm", "share_of_atoms": 0.422, "formation_energy_eV_per_atom": -0.764, "structure_is_from": "the Materials Project"}, {"formula": "Th5Os3", "space_group": "P-1", "share_of_atoms": 0.291, "formation_energy_eV_per_atom": -0.37, "structure_is_by_analogy": true}, {"formula": "Th2Os2Ga", "space_group": "C2/c", "share_of_atoms": 0.17, "formation_energy_eV_per_atom": -0.456, "structure_is_from": "OQMD"}, {"formula": "Y8Os15Ga", "space_group": "Pmm2", "share_of_atoms": 0.117, "formation_energy_eV_per_atom": -0.374, "structure_is_from": "our own calculations"}], "energy_above_that_mixture_meV_per_atom": 2}, "structure": {"cell": {"a": 3.945, "b": 4.146, "c": 11.436}, "sites": [["Y", "2a", 0, 0, 0], ["Th", "2b", 0.5, 0, 0.2741], ["Os", "2a", 0, 0, 0.7288], ["Ga", "2b", 0.5, 0, 0.5721]], "relaxed_in": "r²SCAN", "before_relaxation": {"source": "a calculated one from the Alexandria database", "space_group": "Amm2", "cell": {"a": 3.969, "b": 4.167, "c": 11.412}, "sites": [["Y", "2a", 0, 0, 0], ["Th", "2b", 0.5, 0, 0.2766], ["Os", "2a", 0, 0, 0.7303], ["Ga", "2b", 0.5, 0, 0.5724]]}}, "notes_on_the_results": {"notes": ["No lower state came from starting with parallel or opposed spins."]}, "run_times": {"relaxation_and_ground_state": ["The learned potential PET-MAD, first guess at the structure, which DFT may not use (4 atoms): 13 s on 4 vCPUs (AMD EPYC).", "Our DFT code, r²SCAN single point, 11 runs: from 10 s (4 atoms, 378 k-points, light settings) to 41 s (8 atoms, 210 k-points, spin-polarised, light settings) on 4 vCPUs (Intel Xeon), summing to 3.3 min.", "Our DFT code, r²SCAN single point, 2 runs (8 atoms, spin-polarised, light settings): 15 s (200 k-points) and 26 s (270 k-points) on 16 vCPUs (Intel Xeon).", "Our DFT code, r²SCAN relaxation (4 atoms, 400 k-points, 5 steps): 48 s on 4 vCPUs (Intel Xeon).", "Our DFT code, r²SCAN relaxation (4 atoms, 2,304 k-points, 5 steps): 30 s on 16 vCPUs (Intel Xeon).", "Our DFT code, r²SCAN single point with band energies (4 atoms, 480 k-points, bands at 369 k-points): 26 s on 4 vCPUs (Intel Xeon).", "Our DFT code, r²SCAN single point with density of states (4 atoms, 1,500 k-points): 37 s on 4 vCPUs (Intel Xeon).", "Our DFT code, r²SCAN+SOC single point with density of states (4 atoms, 1,500 k-points): 27 s on 16 vCPUs (Intel Xeon).", "Together these used 47 vCPU-minutes."]}}